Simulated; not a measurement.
{"formula": "PdPtZn", "space_group": "Cmcm", "property": "orbital make-up of the electronic states", "method": {"name": "r²SCAN, with Löwdin's projections of the states", "program": "our DFT code", "known_error": "In our tests on 61 crystals, our DFT code and VASP agreed within 0.05 eV on a centre and 1 point on a share nine times in ten, but another choice of orbitals often changes a share by 10 to 60% of itself, and typically moves a centre by 0.1 eV, or by 0.3 for an early metal's d and 0.7 for a metal's p."}, "notes": ["Our DFT code projects the states on free atoms' orbitals, made orthogonal by Löwdin's method, and our own script averages over energy, so counts and shares are approximate.", "A shell's centre is the mean energy of the middle 80% of its filled states, over all its element's atoms, and its marks are the means around their 10% and 90% points. Its count includes its share of the bonds, so a formally empty shell has one too.", "In our tests against measurement (in arXiv:1505.05245 and arXiv:2007.11150), r²SCAN put the d states of Zn and Cd 1.6 to 3.2 eV too high.", "Energies are from the Fermi level, and states are counted down to −12 eV, or −17 for Zn 3d. A shell may have gaps between its marks, so its centre is a mean and needn't be a level. Weight in a distant band can pull a mark far out, and the centre too.", "Densities of states are of both spins, and are converged to about 5%, except beside narrow peaks and in dips. Those at the Fermi level are averaged over about 0.1 eV, so beside a steep edge they take in its tail.", "The rest of the states lies in shells that aren't named, such as most elements' outer s, or in no orbital, as between the atoms. Most metals' empty p shells aren't projected on, so their neighbours' counts and shares take in part of that weight.", "These states are calculated without spin–orbit coupling, which would split Pt 5d."], "values": {"filled_shells": {"Pd 4d": {"electrons_per_atom": 9.4, "centre_eV": -2.78, "lower_mark_eV": -5.1, "upper_mark_eV": -0.9}, "Pt 5d": {"electrons_per_atom": 9.2, "centre_eV": -2.89, "lower_mark_eV": -5.3, "upper_mark_eV": -0.8}, "Zn 3d": {"electrons_per_atom": 10.0, "centre_eV": -7.18, "lower_mark_eV": -7.6, "upper_mark_eV": -6.1}}, "states_at_the_fermi_level_per_eV_per_atom": 0.41, "mean_states_per_eV_per_atom_in_ranges_from_the_fermi_level": {"−1.5 to 0 eV": 1.06, "−0.3 to 0 eV": 0.43, "0 to 0.3 eV": 0.36, "0 to 1.5 eV": 0.29}, "shares_at_the_fermi_level_percent": {"Pt 5d": 37, "Pd 4d": 34, "Zn 3d": 1, "the rest": 29}, "states_at_the_fermi_level_per_eV_per_atom_of_its_element": {"Pd 4d": 0.41, "Pt 5d": 0.45, "Zn 3d": 0.01}}, "structure": {"cell": {"a": 4.016, "b": 10.692, "c": 4.011}, "sites": [["Pd", "4c", 0, 0.0932, 0.25], ["Pt", "4c", 0, 0.4067, 0.25], ["Zn", "4c", 0, 0.7505, 0.25]], "relaxed_in": "r²SCAN", "starting_structure": "a calculated one from the Alexandria database"}, "ground_state": {"method": "r²SCAN", "program": "our DFT code", "energy_above_hull_meV_per_atom": 7, "magnetic_order": "none"}, "notes_on_the_results": {"notes": ["Within 1.5 eV of the Fermi level the density of states, per eV and atom and averaged over about 0.1 eV, is highest (1.71) at −1.00 eV. Within 1.5 eV of the Fermi level it is lowest (0.24) at +0.90 eV."]}, "run_times": {"this_property": ["Our DFT code, r²SCAN single point with density of states (6 atoms, 900 k-points, 5,184-point k-mesh for the density of states): 28 s on 16 vCPUs (Intel Xeon)."]}}